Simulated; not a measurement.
{"step": "BF2* → BF* + F*", "face": "Ir(111)", "about": "Part of a network of reactions for the thermal atomic layer deposition of Ir on itself. The slab was cut from the crystal at rev-vdW-DF2's lattice (a = 3.859 Å), and is 11.1 Å thick, with its lowest 67% of atoms held. In rev-vdW-DF2's tests of this slab with Cl, CO and an adatom, a finer k-mesh than the energies' moved an energy of adsorption by up to 0.02 eV (1.0%), a wider cell (where the site was the same) by 0.05 eV (2.3%), and more held layers by 0.06 eV (2.9%), where the percentages are of those energies' mean size.", "method": "Plane-wave PAW DFT in our DFT code. rev-vdW-DF2 made the structures and vibrations, from starts that learned potentials proposed, and r²SCAN+rVV10, optB88-vdW and RPBE are single points on those structures. optB88-vdW is close kin to rev-vdW-DF2, so their agreement shows little, and RPBE has no dispersion, so it binds large fragments too weakly. A star marks what is adsorbed. Each fragment is alone in its cell on a clean face, where a film that grows is crowded and rough. Energies are electronic, with no zero-point energy unless they say so. The slab is Ir96, with its lowest 64 atoms held, in a cell of 1.03 nm² by 27.5 Å, with a dipole correction. Its k-mesh is 2×2 shifted for structures and 3×3 shifted for energies, which are extrapolated from a Gaussian smearing of 0.2 eV. Each energy had a search for lower electronic states. rev-vdW-DF2's also tested for a magnet, and the other methods have spin only where it found one. Wavenumbers are with the slab held still, so by the reduced mass the stretch of a bond to one of its atoms is too low, by up to about half where that atom is much the lighter. Reactants and products are each at their lowest found, and apart, from runs that aren't among those timed here. Atoms count as bonded within 1.22 times the sum of their covalent radii plus 0.1 Å, and hollows of different stacking aren't told apart.", "search": "The learned potential PET-MAD began 18 scans and 40 guesses with the bonds half made, and refined the lowest, which it also tried at 24 other places. Another learned potential climbed from 32 copies of the lowest tops. DFT tried 1 of the lowest paths, and a lower one may exist. Moves between sites and conformers are taken to be faster than the step. One calculator jumped between all these structures, which is the likely cause of any warning on its trajectory's energy.", "known_errors": ["Against 15 barriers of small molecules on Ru, Rh, Ir and NiAl, derived from measurements (three are those of functionals that match molecular beams, one of them RPBE), the mean absolute error was 0.41 eV (46% of the mean size) in rev-vdW-DF2, 0.50 (55%) in r²SCAN+rVV10, 0.35 (39%) in optB88-vdW and 0.16 (18%) in RPBE. On average rev-vdW-DF2 put the 7 from the gas 0.56 eV (77%) too low, the 5 splittings on the surface 0.29 eV (31%) too low and the 3 recombinations 0.28 eV (22%) too high. In rev-vdW-DF2, 29 differences between them of over 0.2 eV (0.87 on average) were 58% off, and 86% had the right sign. So rev-vdW-DF2 missed our pass mark (0.2 eV and 25%, with differences under 50% off and 85% right in sign). RPBE met it. Trends between faces are barely tested. No measured case had a halogen, a precursor or a large ligand, or was on Mo or a silicide.", "A random 162 steps were searched again on PET-MAD alone, about three times as hard and from another seed. In rev-vdW-DF2 its top was over 0.1 eV lower (about 14% of a typical barrier) in 24, and that much higher in 11. Only 10 of the lower ones were converged saddles that lead to the products, and those were at most 0.5 eV lower.", "As a test of the program alone, VASP made r²SCAN+rVV10 single points on the same structures for 1099 steps of smaller fragments without spin. Its barriers differed from our DFT code's by a mean 0.004 eV (0.6% of their mean size), and by at most 0.03."], "outcome": "The top is a saddle that was converged on DFT's forces, with a negative curvature along its mode. DFT relaxations from its two sides gave the structures before and after it. Those could stop at 0.05 eV/Å, so either may be a shelf and no true minimum.", "top_above_the_reactants_eV": {"rev-vdW-DF2": 0.96, "r²SCAN+rVV10": 0.92, "optB88-vdW": 1.01, "RPBE": 1.08, "range": "0.16 eV, 16% of their mean size (0.09 eV without RPBE)"}, "reaction_energy_eV": {"rev-vdW-DF2": 0.67, "r²SCAN+rVV10": 0.63, "optB88-vdW": 0.74, "RPBE": 0.73, "range": "0.11 eV, 16% of their mean size (0.11 eV without RPBE)", "signs": "agree"}, "rates": {"about": "By transition-state theory, at kT/h over the highest in free energy of the top and the two sides, with no tunnelling, diffusion or count of equivalent paths. Where two fragments meet, a constant is per site, and is to be multiplied by both coverages. The adsorbate's atoms vibrate harmonically on a rigid slab, with imaginary modes and those under 50 cm⁻¹ raised to that, which understates the entropy of what is loosely bound.", "°C": [200, 300, 400], "forward": {"rev-vdW-DF2_zero_point_change_to_the_top_eV": -0.05, "rev-vdW-DF2_prefactor_over_the_top_at_300_°C_per_s": "9.4e+11", "log10_rate_constant_per_s": {"rev-vdW-DF2": [2.3, 4.0, 5.3], "r²SCAN+rVV10": [2.7, 4.3, 5.5], "optB88-vdW": [1.7, 3.5, 4.8], "RPBE": [1.1, 3.0, 4.4], "range": [1.6, 1.3, 1.1], "range_without_RPBE": [1.0, 0.8, 0.7]}}, "backward": {"rev-vdW-DF2_zero_point_change_to_the_top_eV": -0.01, "rev-vdW-DF2_prefactor_over_the_top_at_300_°C_per_s": "3.7e+12", "log10_rate_constant_per_s": {"rev-vdW-DF2": [9.6, 10.1, 10.5], "r²SCAN+rVV10": [9.5, 10.0, 10.4], "optB88-vdW": [9.8, 10.3, 10.6], "RPBE": [9.0, 9.6, 10.1], "range": [0.8, 0.7, 0.5], "range_without_RPBE": [0.3, 0.3, 0.2]}}}, "in_rev-vdW-DF2": {"apart": {"BF2*": "B to 1 Ir", "BF*": "B to 3 Ir", "F*": "F to 1 Ir"}, "along_the_path": {"before": {"eV_against_the_top_on_the_structures_mesh": -0.73, "parting_B2–F3_Å": 1.36, "bonded": "B to 2 Ir"}, "top": {"eV_against_the_top_on_the_structures_mesh": 0.0, "parting_B2–F3_Å": 2.18, "bonded": "B to 2 Ir; F to 1 Ir"}, "after": {"eV_against_the_top_on_the_structures_mesh": -0.15, "parting_B2–F3_Å": 3.24, "bonded": "B to 3 Ir; F to 1 Ir"}}, "at_the_top": {"bonds_to_the_slab_Å": {"B2–Ir(s)": [2.09, 2.1], "F3–Ir(s)": [2.01]}, "own_bonds_Å": {"F1–B2": 1.3}, "bader_charge_e": -0.2, "bader_charges_e": {"F1": -0.82, "B2": 1.22, "F3": -0.6}, "work_function_eV": {"clean": 5.75, "with_it": 6.14}, "d_band_centre_of_the_bonded_atoms_when_clean_eV": -2.13, "largest_move_of_a_slab_atom_Å": 0.1, "wavenumbers_cm-1": "233i 91 127 150 264 361 377 472 1325", "structure_Å": "F1 0.00 0.00 2.91; B2 0.00 0.30 1.64; F3 0.01 2.45 2.05; Ir(s) -1.40 0.25 0.08; Ir(s) 1.40 0.25 0.09; Ir(s) 0.00 2.67 0.05"}}, "run_times": ["a search for a fragment's poses with the learned potential PET-MAD (99 atoms): 451 s on 16 vCPUs (Intel Xeon).", "a search for a step's saddles with the learned potential PET-MAD (99 atoms): 1,052 s on 16 vCPUs (Intel Xeon).", "rev-vdW-DF2 search for a saddle and its ends in our DFT code, with the learned potential PET-MAD choosing the steps (99 atoms): 490 s on 16 vCPUs (AMD EPYC).", "rev-vdW-DF2 relaxation of a slab in our DFT code (96 atoms): 58 s on 16 vCPUs (AMD EPYC).", "rev-vdW-DF2 single point on a slab in our DFT code, with a search for lower electronic states, 3 runs (96 to 99 atoms): 30 to 466 s each on 16 vCPUs (AMD EPYC).", "r²SCAN+rVV10 single point on a slab in our DFT code, with a search for lower electronic states, 2 runs (96 to 99 atoms): 206 to 365 s each on 16 vCPUs (AMD EPYC).", "optB88-vdW single point on a slab in our DFT code, with a search for lower electronic states, 2 runs (96 to 99 atoms): 52 to 122 s each on 16 vCPUs (AMD EPYC, Intel Xeon).", "RPBE single point on a slab in our DFT code, with a search for lower electronic states, 2 runs (96 to 99 atoms): 39 to 96 s each on 16 vCPUs (AMD EPYC).", "searches for saddles and their ends with a learned potential, and not DFT (99 atoms): 13 s on one shared H100.", "rev-vdW-DF2 force constants of an adsorbate by finite differences in our DFT code (99 atoms): 417 s on 16 vCPUs (AMD EPYC)."]}